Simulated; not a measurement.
{"formula": "Sm3WO6(BO3)", "space_group": "P6_3", "property": "band gap under pressure", "method": {"name": "r²SCAN, from cells of slightly less and more volume with the shape and atoms relaxed, at 0 K", "program": "our DFT code", "known_error": "In our tests of r²SCAN on nine mostly stiff crystals without moments, the gap's dE/d ln V was on average 1.0 eV from the measured one and its dE/dP 7 meV per GPa, though a soft crystal's error per GPa can be many times that; none of those tests used our PAW files with 4f in the core."}, "notes": ["With 4f held in the core, the band edges are those of the other electrons, and the real crystal may have a 4f level between them.", "The slopes leave out spin–orbit coupling, which can change them.", "The remaining notes are on the crystal's structure and ground state.", "Sm is calculated as trivalent, with its 4f electrons held in the core, so their moment and levels are left out. Its PAW file is pslibrary's, regenerated with an added f projector that was set by agreement with VASP.", "Sm's empty 4f level may really lie below the conduction band, and narrow the gap.", "The gap in r²SCAN is usually too narrow, unless a real 4f level lies inside it.", "The ground state's values with spin–orbit coupling are our DFT code's without it, plus the changes that VASP finds in r²SCAN, since our DFT code can't add it with our PAW files that hold 4f electrons in the core."], "caution": "Some of these results are doubtful; see the notes after them.", "structure": {"cell": {"a": 8.602, "c": 5.457}, "sites": [["Sm", "6c", 0.0838, 0.3584, 0], ["W", "2b", "1/3", "2/3", 0.4583], ["B", "2a", 0, 0, 0.3409], ["O", "6c", 0.048, 0.1778, 0.3496], ["O", "6c", 0.1366, 0.6204, 0.229], ["O", "6c", 0.1992, 0.73, 0.6631]], "relaxed_in": "r²SCAN", "starting_structure": "a calculated one from the Materials Project"}, "values": {"gap_slope_with_pressure_meV_per_GPa": 4.7, "gap_slope_with_log_volume_eV": -0.65, "least_direct_gap_slope_with_log_volume_eV": -0.4, "hydrostatic_bulk_modulus_GPa": 139}, "ground_state": {"method": "r²SCAN", "program": "our DFT code", "energy_above_hull_meV_per_atom": 0, "band_gap_eV": 3.81, "band_gap_with_spin_orbit_eV": 3.76, "magnetic_order_without_4f_moments": "none"}, "notes_on_the_results": {"notes": ["With 2% less and more volume (steps of 0.02 in ln V), and the shape and atoms relaxed, the pressure changes by +2.92 and −2.64 GPa, which is a bulk modulus of 139 GPa. Each 1% of volume changes a by 0.33% and c by 0.35%.", "The r²SCAN gap changes by +11 meV when squeezed and by −15 meV when stretched, so dE/d ln V is −0.65 eV and dE/dP is 4.7 meV per GPa.", "The least direct gap changes by +5 meV when squeezed and by −11 meV when stretched, so its dE/d ln V is −0.40 eV and its dE/dP is 2.9 meV per GPa. The two sides differ, so that slope is rough.", "A slope of under 1 eV in the volume is within the method's error, so even its sign is unsure."]}, "run_times": {"this_property": ["Our DFT code, r²SCAN relaxation in a fixed cell, 7 runs (28 atoms, 175 k-points): from 14 s (2 steps) to 40 s (7 steps) on 16 vCPUs (AMD EPYC), summing to 3.2 min.", "Our DFT code, r²SCAN single point with band energies, 3 runs (28 atoms, 45 k-points, bands at 30 k-points): 12 to 14 s each on 16 vCPUs (AMD EPYC), summing to 39 s.", "Together these used 61 vCPU-minutes."]}}